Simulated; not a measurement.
{"fragment": "cyclo[C(CH2CH3)(SiI2)CHCHCHCH]", "formula": "SiC7H9I2", "face": "IrSi(011)", "about": "Part of a network of reactions for the thermal atomic layer deposition of IrSi on itself. The slab was cut from the crystal at rev-vdW-DF2's lattice (a = 5.556, b = 3.295, c = 6.265 Å), and is 7.4 Å thick, with its lowest 50% of atoms held and Si outermost. In rev-vdW-DF2 it had the lowest surface energy, by only 1 to 3%, of 38 endings of 9 low-index faces that aren't polar, each in its smallest cell, at chemical potentials midway between those of the film's equilibria with its two neighbouring solids. In rev-vdW-DF2's tests of this slab with Cl, CO and an adatom, a finer k-mesh than the energies' moved an energy of adsorption by up to 0.03 eV (1.6%), and more held layers by 0.07 eV (4.1%), where the percentages are of those energies' mean size.", "method": "Plane-wave PAW DFT. rev-vdW-DF2 made the structures and vibrations, from starts that learned potentials proposed, and r²SCAN+rVV10, optB88-vdW and RPBE are single points on those structures. optB88-vdW is close kin to rev-vdW-DF2, so their agreement shows little, and RPBE has no dispersion, so it binds large fragments too weakly. A star marks what is adsorbed. Each fragment is alone in its cell on a clean face, where a film that grows is crowded and rough. Energies are electronic, with no zero-point energy unless they say so. The slab is Ir48Si48, with its lowest 48 atoms held, in a cell of 1.57 nm² by 27.5 Å, with a dipole correction. Its k-mesh is 2×2 shifted for structures and 2×2 shifted for energies, which are extrapolated from a Gaussian smearing of 0.2 eV. Each energy had a search for lower electronic states. rev-vdW-DF2's also tested for a magnet, and the other methods have spin only where it found one. Free molecules and solids were relaxed in rev-vdW-DF2 too, in cells and meshes of their own, and each method has one cutoff for them and the slab. Atoms count as bonded within 1.22 times the sum of their covalent radii plus 0.1 Å, and hollows of different stacking aren't told apart. Wavenumbers are with the slab held still, so by the reduced mass the stretch of a bond to one of its atoms is too low, by up to about half where that atom is much the lighter.", "search": "The learned potential PET-MAD relaxed 112 starts, which were made by docking it at random sites. It then tried 96 changes to the lowest. Another learned potential relaxed 144 more starts. DFT relaxed 4 of the proposed structures.", "known_errors": ["Against 9 binding energies of H, O and small molecules on Ru, Rh and Ir, derived from measurements, the mean absolute error was 0.33 eV (29% of the mean size) in rev-vdW-DF2, 0.49 (43%) in r²SCAN+rVV10, 0.33 (29%) in optB88-vdW and 0.29 (25%) in RPBE. In rev-vdW-DF2, all of them were too strong. RPBE's error is mostly that of NH₃ and two alkanes, which it binds too weakly or not at all. In rev-vdW-DF2, 7 differences between them of over 0.2 eV (0.61 on average) were 25% off, and 100% had the right sign. So rev-vdW-DF2 missed our pass mark (0.2 eV and 25%, with differences under 50% off and 85% right in sign). Trends between faces are barely tested. No measured case had a halogen, a precursor or a large ligand, or was on Mo or a compound.", "A random 75 early fragments were searched again, about three times as hard and from another seed. In rev-vdW-DF2 that found a state over 0.1 eV lower (3% of a mean formation energy) in 6 of them, by at most 0.8 eV. The larger ones among them had had about 50 to 65 starts on PET-MAD, where later ones have 112."], "first_starts_that_became_something_else_on_PET-MAD": {"cyclo[C(CH2CH3)(SiI)CHCHCHCH]* + I*": 19, "cyclo[C(CH2CH3)CH(SiI2)CHCHCH]*": 13, "[CH3][CH2][C]12[CH][CH][CH][CH]1[Si]2[I]* + I*": 7, "cyclo[C(CH2CH3)(Si)CHCHCHCH]* + 2 I*": 3, "others": 12}, "formation_energy_eV": {"reaction": "7 CH4(g) + SiH4(g) + 2 HI(g) → cyclo[C(CH2CH3)(SiI2)CHCHCHCH]* + 12.5 H2(g)", "rev-vdW-DF2": 2.23, "r²SCAN+rVV10": 2.69, "optB88-vdW": 2.36, "RPBE": 5.95, "range": "3.72 eV, 112% of their mean size (0.46 eV without RPBE)", "signs": "agree"}, "in_rev-vdW-DF2": {"bonded": "Si to 1 Ir; I to 1 Ir; C to 1 Si (×2); C to 1 Ir (×2)", "bonds_to_the_slab_Å": {"Si9–Ir(s)": [2.32], "I10–Ir(s)": [3.06], "C12–Si(s)": [1.95], "C14–Ir(s)": [2.45], "C16–Ir(s)": [2.34], "C18–Si(s)": [1.94]}, "own_bonds_Å": {"C1–C5": 1.53, "C5–C8": 1.54, "C8–Si9": 1.92, "Si9–I10": 2.59, "Si9–I11": 2.55, "C8–C12": 1.56, "C12–C14": 1.51, "C14–C16": 1.4, "C8–C18": 1.57, "C16–C18": 1.51}, "bader_charge_e": -0.74, "bader_charges_e": {"C1": 0.03, "C5": 0.05, "C8": -0.59, "Si9": 1.72, "I10": -0.35, "I11": -0.4, "C12": -0.58, "C14": -0.1, "C16": -0.09, "C18": -0.6}, "work_function_eV": {"clean": 4.95, "with_it": 4.46}, "d_band_centre_of_the_bonded_atoms_when_clean_eV": -2.12, "largest_move_of_a_slab_atom_Å": 0.24, "poses_and_their_eV_above_it_on_the_structures_mesh": [["Si to 1 Ir; I to 1 Ir; C to 1 Si (×2); C to 1 Ir (×2)", 0.0], ["Si to 1 Ir; I to 1 Ir; C to 1 Si (×2); C to 1 Ir (×2)", 0.12], ["Si to 1 Ir; I to 1 Ir (×2); C to 1 Si (×2); C to 1 Ir (×2)", 0.15], ["Si to 1 Ir and 1 Si; I to 1 Si (×2); C to 1 Si (×2); C to 1 Ir (×2)", 0.48]], "structure_Å": "C1 0.00 0.00 4.81; H2 -0.09 0.18 5.89; H3 -0.25 -1.06 4.63; H4 1.06 0.15 4.54; C5 -0.93 0.94 4.04; H6 -1.97 0.78 4.37; H7 -0.68 1.99 4.29; C8 -0.86 0.78 2.51; Si9 -2.04 1.89 1.48; I10 -1.31 4.26 2.23; I11 -4.31 1.52 2.58; C12 -1.23 -0.67 2.06; H13 -1.82 -1.23 2.80; C14 0.10 -1.28 1.69; H15 0.28 -2.36 1.70; C16 1.10 -0.31 1.59; H17 2.16 -0.54 1.58; C18 0.58 1.06 1.97; H19 1.21 1.59 2.70; Ir(s) -1.62 1.46 -0.77; Ir(s) -0.07 4.05 -0.56; Si(s) -1.89 -0.81 0.23; Ir(s) 0.42 -0.58 -0.63; Si(s) 0.66 1.82 0.19"}, "run_times": ["a search for a fragment's poses with the learned potential PET-MAD (115 atoms): 878 s on 16 vCPUs (Intel Xeon).", "relaxations with a learned potential, and not DFT (115 atoms): 28 s on one shared H100.", "rev-vdW-DF2 relaxation of a slab, 5 runs (96 to 115 atoms): 55 to 249 s each on 16 vCPUs (AMD EPYC, Intel Xeon).", "rev-vdW-DF2 single point on a slab, with a search for lower electronic states, 3 runs (96 to 115 atoms): 26 to 419 s each on 16 vCPUs (AMD EPYC).", "r²SCAN+rVV10 single point on a slab, with a search for lower electronic states, 2 runs (96 to 115 atoms): 161 to 520 s each on 16 vCPUs (AMD EPYC, Intel Xeon).", "optB88-vdW single point on a slab, with a search for lower electronic states, 2 runs (96 to 115 atoms): 31 to 119 s each on 16 vCPUs (AMD EPYC, Intel Xeon).", "RPBE single point on a slab, with a search for lower electronic states, 2 runs (96 to 115 atoms): 26 to 44 s each on 16 vCPUs (AMD EPYC).", "rev-vdW-DF2 force constants of an adsorbate by finite differences in the DFT code, 4 runs (115 atoms): 539 to 857 s each on 16 vCPUs (AMD EPYC)."]}